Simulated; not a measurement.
{"formula": "CsK2MgF5", "space_group": "Immm", "property": "relaxed structure and formation energy", "method": {"name": "r²SCAN", "program": "dft", "known_error": "On oxides and halides in our tests, it missed measured formation enthalpies by 0.07 eV per atom and volumes by 1% on average. Its competing phases and elements may have used any of our builds. Put on one zero, their energies agreed within 0.13 meV per atom in nine of ten, but about one magnetic run in fifty ended in another state."}, "notes": ["A learned potential took the relaxation's first steps, and DFT finished it. No distortion of lower symmetry was looked for, except any that an order of spins or orbitals brings, so the crystal may be unstable against one.", "The hull is built from a list of measured and predicted phases of these elements, in the same method. Most of those were relaxed by a learned potential and then loosely by DFT, which in a few left the potential's cell as it was.", "A label such as F1 counts that element's sites, in the structure's order.", "The formation energy is relative to bcc Cs, bcc K, hcp Mg and F₂ molecules.", "Our list of phases has no other structure of this formula, so none was compared.", "The gap of a halide in r²SCAN is typically 25 to 35% too narrow, by our tests."], "values": {"formation_energy_eV_per_atom": -3.272, "energy_above_hull_meV_per_atom": 5, "cohesive_energy_eV_per_atom": 4.22, "band_gap_eV": 6.94, "gap_is_direct": true, "least_direct_gap_eV": 6.94, "density_g_per_cm3": 3.55, "volume_Å3_per_atom": 17.19, "magnetic_order": "none", "dimensions_of_bonding": 3, "is_polar": false, "nearest_neighbours_Å": {"Mg–F": 2.01, "K–F": 2.62, "Cs–F": 3.08}, "neighbours": {"Cs": "10 F (8 at 3.08 and 2 at 3.19 Å)", "K": "7 F (1 at 2.62, 2 at 2.64 and 4 at 2.71 Å)", "Mg": "6 F (4 at 2.01 and 2 at 2.02 Å) [MgF₆ octahedron, angles 87 to 93°]", "F1": "2 Mg at 2.02 Å (180° apart), 2 K at 2.62 Å and 2 Cs at 3.19 Å", "F2": "1 Mg at 2.01 Å, 3 K (1 at 2.64 and 2 at 2.71 Å) and 2 Cs at 3.08 Å"}, "shortest_distances_of_other_pairs_Å": {"K–Mg": 3.31, "Cs–Mg": 3.77, "K–K": 3.85, "Cs–K": 3.94}, "lowest_mixture_of_other_formulas": [{"formula": "K2MgF4", "space_group": "I4/mmm", "share_of_atoms": 0.778, "formation_energy_eV_per_atom": -3.397, "structure_is_from": "the Materials Project"}, {"formula": "CsF", "space_group": "Fm-3m", "share_of_atoms": 0.222, "formation_energy_eV_per_atom": -2.856, "structure_is_from": "the Materials Project"}], "energy_above_that_mixture_meV_per_atom": 5}, "structure": {"cell": {"a": 4.041, "b": 6.372, "c": 12.02}, "sites": [["Cs", "2a", 0, 0, 0], ["K", "4j", 0.5, 0, 0.2818], ["Mg", "2c", 0.5, 0.5, 0], ["F", "2d", 0.5, 0, 0.5], ["F", "8l", 0, 0.2166, 0.378]], "relaxed_in": "r²SCAN", "before_relaxation": {"source": "a calculated one from the Alexandria database", "space_group": "Immm", "cell": {"a": 4.116, "b": 6.449, "c": 12.247}, "sites": [["Cs", "2a", 0, 0, 0], ["K", "4j", 0.5, 0, 0.2826], ["Mg", "2c", 0.5, 0.5, 0], ["F", "2d", 0.5, 0, 0.5], ["F", "8l", 0, 0.2173, 0.3782]]}}, "notes_on_the_results": {"notes": ["Through its 6 F, Mg shares corners with 2 Mg (Mg–F–Mg 180°). That count leaves out Cs and K.", "No moments survive from a start with parallel spins.", "The band gap is direct, at Γ."]}, "run_times": {"relaxation_and_ground_state": ["The learned potential PET-MAD, first guess at the structure, which DFT may not use (9 atoms): 15 s on 4 vCPUs (AMD EPYC).", "r²SCAN single point, 2 runs (9 atoms): 17 s (72 k-points, spin-polarised) and 22 s (243 k-points) on 4 vCPUs (Intel Xeon).", "r²SCAN relaxation (9 atoms, 72 k-points, 4 steps): 19 s on 4 vCPUs (Intel Xeon).", "r²SCAN single point with band energies, 2 runs (9 atoms, 72 k-points): 11 s (bands at 22 k-points) and 18 s (bands at 79 k-points) on 4 vCPUs (Intel Xeon).", "Together these used 6.8 vCPU-minutes."]}}